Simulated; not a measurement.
{"formula": "C2H3BF4LiN", "space_group": "P2_1/c", "property": "one free layer's structure and bands, and the energy to peel it off the crystal", "method": {"name": "r²SCAN+rVV10, with HSE06 for the gap that is marked so", "program": "dft", "known_error": "In our tests its exfoliation energies lay within the wide scatter of measurements for three crystals and 35% under the one measurement for a fourth, the gaps of 11 monolayers were on average a fifth narrower than tunnelling spectra give on a substrate (which itself narrows them), and the ionisation energies of three dichalcogenides were within 0.15 eV of the usual values on a substrate, so that with the narrow gaps their affinities came out 0.4 to 0.6 eV too large, while wide-gap BN's ionisation energy was 1.5 eV too small. Those tests were all without HSE06."}, "notes": ["Energies are for each Å² that the layer has in the crystal.", "The layer's values leave out spin–orbit coupling.", "The shortest contact between the crystal's layers is H–F.", "The layer was relaxed with about 14 Å of vacuum between its images, keeping its symmetry, and wasn't tested for distortions or unstable vibrations. Its cell is converged to about 0.3% by its stress, with any steps made between relaxations in fixed cells.", "The space group and the ground state are the bulk crystal's, as are the sizes of the errors in the later notes, though their warnings about the method hold for the layer too.", "The remaining notes are on the crystal's structure and ground state.", "The gap in r²SCAN+rVV10 is typically 20 to 30% too narrow, by our tests."], "caution": "Some of these results are doubtful; see the notes after them.", "structure": {"free_layer": {"layer_group_in_its_standard_setting": "p2_1/b11", "cell": {"a": 8.318, "b": 8.599, "gamma": 90.0}, "columns": ["element", "x", "y", "height_Å"], "atoms": [["Li", 0.2275, 0.1179, -0.811], ["Li", 0.7275, 0.3821, -0.811], ["Li", 0.2725, 0.6179, 0.811], ["Li", 0.7725, 0.8821, 0.811], ["B", 0.3724, 0.4264, -1.538], ["B", 0.8724, 0.0736, -1.538], ["B", 0.1276, 0.9264, 1.538], ["B", 0.6276, 0.5736, 1.538], ["C", 0.0795, 0.727, -2.698], ["C", 0.5795, 0.773, -2.698], ["C", 0.4758, 0.885, -2.065], ["C", 0.9758, 0.615, -2.065], ["C", 0.0242, 0.385, 2.065], ["C", 0.5242, 0.115, 2.065], ["C", 0.4205, 0.227, 2.698], ["C", 0.9205, 0.273, 2.698], ["N", 0.3911, 0.9735, -1.567], ["N", 0.8911, 0.5265, -1.567], ["N", 0.1089, 0.4735, 1.567], ["N", 0.6089, 0.0265, 1.567], ["H", 0.1643, 0.6659, -3.34], ["H", 0.6643, 0.8341, -3.34], ["H", 0.008, 0.8088, -3.281], ["H", 0.508, 0.6912, -3.281], ["H", 0.1451, 0.7914, -1.936], ["H", 0.6451, 0.7086, -1.936], ["H", 0.3549, 0.2914, 1.936], ["H", 0.8549, 0.2086, 1.936], ["H", 0.492, 0.3088, 3.281], ["H", 0.992, 0.1912, 3.281], ["H", 0.3357, 0.1659, 3.34], ["H", 0.8357, 0.3341, 3.34], ["F", 0.2877, 0.4147, -2.705], ["F", 0.7877, 0.0853, -2.705], ["F", 0.0384, 0.0889, -1.774], ["F", 0.5384, 0.4111, -1.774], ["F", 0.3445, 0.5732, -0.931], ["F", 0.8445, 0.9268, -0.931], ["F", 0.3245, 0.3109, -0.613], ["F", 0.8245, 0.1891, -0.613], ["F", 0.1755, 0.8109, 0.613], ["F", 0.6755, 0.6891, 0.613], ["F", 0.1555, 0.0732, 0.931], ["F", 0.6555, 0.4268, 0.931], ["F", 0.4616, 0.5889, 1.774], ["F", 0.9616, 0.9111, 1.774], ["F", 0.2123, 0.9147, 2.705], ["F", 0.7123, 0.5853, 2.705]], "relaxed_in": "r²SCAN+rVV10"}, "bulk_crystal": {"cell": {"a": 7.588, "b": 8.522, "c": 8.064, "beta": 97.06}, "sites": [["Li", "4e", 0.0885, 0.1116, 0.2662], ["B", "4e", 0.2011, 0.0812, 0.6426], ["C", "4e", 0.2857, 0.6139, 0.5453], ["C", "4e", 0.3851, 0.7255, 0.4606], ["N", "4e", 0.2071, 0.5246, 0.6143], ["H", "4e", 0.2946, 0.7011, 0.8788], ["H", "4e", 0.4738, 0.6631, 0.3867], ["H", "4e", 0.4648, 0.7012, 0.0518], ["F", "4e", 0.067, 0.1885, 0.6739], ["F", "4e", 0.1385, 0.5712, 0.1724], ["F", "4e", 0.2283, 0.0928, 0.4735], ["F", "4e", 0.3562, 0.1111, 0.7444]], "relaxed_in": "r²SCAN+rVV10", "starting_structure": "a measured one from the Crystallography Open Database"}}, "values": {"exfoliation_energy_meV_per_Å2": 16.5, "exfoliation_energy_meV_per_atom": 24, "layer_band_gap_eV": 7.92, "layer_gap_is_direct": true, "layer_valence_top_at": "Γ", "layer_conduction_bottom_at": "Γ", "layer_band_gap_hse06_eV": 8.67, "layer_ionisation_energy_eV": 8.61, "layer_electron_affinity_eV": 0.69, "layer_magnetic_order": "none", "layer_thickness_between_outermost_nuclei_Å": 6.68, "layer_strain_when_freed_percent": {"least": 0.9, "greatest": 3.2}, "layer_spacing_in_the_crystal_Å": 7.53, "shortest_contact_between_layers_Å": 2.54}, "ground_state": {"method": "r²SCAN+rVV10", "program": "dft", "energy_above_hull_meV_per_atom": 178, "magnetic_order": "none"}, "notes_on_the_results": {"notes": ["Where the edges lie is less sure than the gap, since other valleys may come close.", "In HSE06, by the DFT code, at the same positions and without spin–orbit coupling, the layer's gap is 8.67 eV, direct or nearly so. The crystal's gap in HSE06 is 8.87 eV.", "The lowest empty level lies so near the vacuum's that it may be a diffuse state, which spreads out from the layer's faces. Its depth, and so the gap and the affinity, can depend much on the functional."]}, "run_times": {"this_property": ["r²SCAN+rVV10 single point, 8 runs (48 atoms): from 8 s (36 k-points) to 13 s (9 k-points, cell with vacuum) on 16 vCPUs (AMD EPYC), summing to 81 s.", "r²SCAN+rVV10 relaxation in a fixed cell, 7 runs (48 atoms): from 16 s (9 k-points, cell with vacuum, 6 steps) to 43 s (9 k-points, cell with vacuum, 13 steps) on 16 vCPUs (AMD EPYC), summing to 2.9 min.", "r²SCAN+rVV10 single point with band energies, 2 runs (48 atoms, 9 k-points, cell with vacuum): 34 s (bands at 26 k-points) and 42 s (bands at 45 k-points) on 16 vCPUs (AMD EPYC).", "HSE06 single point with band energies (48 atoms, 4 k-points, bands at 1 k-point, cell with vacuum): 51 s on 32 vCPUs (AMD EPYC).", "HSE06 single point with band energies (48 atoms, 12 k-points, bands at 3 k-points): 21 s on 16 vCPUs (AMD EPYC).", "Together these used 2.0 vCPU-hours."]}}